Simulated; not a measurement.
{"formula": "C3H3Br2Cu2N3", "space_group": "P6_3mc", "property": "relaxed structure and formation energy", "method": {"name": "r²SCAN+rVV10", "program": "dft", "known_error": "On molecular and organic crystals with hydrogen in our tests, none with a Hubbard U, it put 14 formation energies 0.1 eV per atom below their measured enthalpies, and made volumes 5% too small, on average. Its competing phases and elements may have used any of our builds. Put on one zero, their energies agreed within 0.13 meV per atom in nine of ten, but about one magnetic run in fifty ended in another state."}, "notes": ["The hull is built from a list of measured and predicted phases of these elements, in the same method. Most of those were relaxed by a learned potential and then loosely by DFT, which in a few left the potential's cell as it was.", "In our tests the cohesive energies of 22 transition metals missed by 0.4 eV per atom on average, and a compound carries its elements' errors in proportion.", "The formation energy leaves out zero-point energy, which matters with so much hydrogen.", "An organic compound can lie far above the hull and still keep, since its bonds change only over high barriers.", "The groups are judged by their atoms' distances, and leave out bonds to metals.", "A label such as Cu1 counts that element's sites, in the structure's order.", "The formation energy is relative to fcc Cu, graphite, N₂ molecules, H₂ molecules and solid Br₂.", "Our list of phases has no other structure of this formula, so none was compared.", "r²SCAN binds monovalent Cu in halides too weakly against divalent Cu and the metal, by 0.3 to 0.5 eV for each Cu atom in our tests against measurement. So it makes the real CuCl, CuBr and CuI unstable, and halides with less Cu too stable.", "r²SCAN+rVV10 puts Cu's and Ag's filled d levels too high, so such a compound's gap is typically 0.6 to 1.1 eV too narrow, and can close."], "values": {"formation_energy_eV_per_atom": -0.098, "energy_above_hull_meV_per_atom": 186, "cohesive_energy_eV_per_atom": 4.39, "band_gap_eV": 0.93, "gap_is_direct": false, "least_direct_gap_eV": 0.94, "density_g_per_cm3": 3.39, "volume_Å3_per_atom": 13.87, "magnetic_order": "none", "covalent_groups_of_non_metals_per_formula_unit": {"C3H3N3": 1}, "dimensions_of_bonding": 3, "is_polar": true, "nearest_neighbours_Å": {"C–H": 1.08, "C–N": 1.33, "Cu–N": 1.96, "Cu–Br": 2.39}, "neighbours": {"Cu1": "1 N at 1.96 Å and 3 Br (1 at 2.39 and 2 at 2.49 Å) [CuNBr₃ tetrahedron, angles 105 to 124°]", "Cu2": "2 N at 1.98 Å (116° apart) and 2 Br at 2.41 and 2.53 Å [CuN₂Br₂ tetrahedron, angles 100 to 120°]", "C1 and C2": "1 H at 1.08 Å and 2 N at 1.33 to 1.34 Å (N–C–N 124°)", "N1 and N2": "2 C at 1.33 to 1.34 Å (116° apart) and 1 Cu at 1.96 to 1.98 Å", "H1 and H2": "1 C at 1.08 Å", "Br1": "3 Cu (1 at 2.39 and 2 at 2.49 Å)", "Br2": "2 Cu at 2.41 and 2.53 Å (93° apart)"}, "shortest_distances_of_other_pairs_Å": {"Cu–Cu": 3.59}, "lowest_mixture_of_other_formulas": [{"formula": "NH4Br", "space_group": "P-43m", "share_of_atoms": 0.346, "formation_energy_eV_per_atom": -0.6, "structure_is_from": "the Materials Project"}, {"formula": "C", "share_of_atoms": 0.231}, {"formula": "N2", "space_group": "P4_2/mnm", "share_of_atoms": 0.173, "formation_energy_eV_per_atom": -0.047, "structure_is_from": "the Materials Project"}, {"formula": "Cu3Br4", "space_group": "P-43m", "share_of_atoms": 0.168, "formation_energy_eV_per_atom": -0.405, "structure_is_from": "OQMD"}, {"formula": "Cu", "share_of_atoms": 0.082}], "energy_above_that_mixture_meV_per_atom": 186}, "measured": ["Measured at 150 K: a = 14.247 Å and c = 6.415 Å (Blake et al., Journal of the Chemical Society Dalton Transactions, 1999; COD 7027413). The relaxed volume is 4.0% smaller. In the measured cell, the relaxed fractional coordinates put every atom within 0.16 Å of its measured place. One Cu atom's nearest N in the measured crystal lies at 2.07 Å, and in the relaxed one those two lie 1.96 Å apart. Either the calculation or the measurement may be at fault, since published coordinates are often much less sure than the cell.", "Measured: volume 14.46 Å³/atom (150 K, diffraction)."], "structure": {"cell": {"a": 14.071, "c": 6.31}, "sites": [["Cu", "6c", 0.0988, 0.9012, 0], ["Cu", "6c", 0.4649, 0.5351, 0.4847], ["C", "6c", 0.2416, 0.7584, 0.472], ["C", "12d", 0.1081, 0.3775, 0.238], ["N", "6c", 0.1672, 0.8328, 0.1625], ["N", "12d", 0.1424, 0.4521, 0.3929], ["H", "6c", 0.2684, 0.7316, 0.6094], ["H", "12d", 0.0267, 0.3487, 0.1738], ["Br", "6c", 0.095, 0.905, 0.622], ["Br", "6c", 0.4404, 0.5596, 0.8747]], "relaxed_in": "r²SCAN+rVV10", "before_relaxation": {"source": "a measured one from the Crystallography Open Database", "space_group": "P6_3mc", "cell": {"a": 14.247, "c": 6.415}, "sites": [["Cu", "6c", 0.0937, 0.9063, 0], ["Cu", "6c", 0.4679, 0.5321, 0.4801], ["C", "6c", 0.2416, 0.7584, 0.4613], ["C", "12d", 0.1075, 0.3763, 0.2237], ["N", "6c", 0.1668, 0.8332, 0.1593], ["N", "12d", 0.1445, 0.4515, 0.3755], ["H", "6c", 0.2639, 0.7361, 0.5816], ["H", "12d", 0.0387, 0.3536, 0.1622], ["Br", "6c", 0.0972, 0.9028, 0.6226], ["Br", "6c", 0.4403, 0.5597, 0.8588]]}}, "notes_on_the_results": {"notes": ["DFT reaches this structure both by itself and after a learned potential has taken the relaxation's first steps. No distortion of lower symmetry was looked for, except any that an order of spins or orbitals brings, so the crystal may be unstable against one.", "Through its 1 N and 3 Br, Cu1 shares corners with 6 Cu (Cu–Br–Cu 109 to 114°). Through its 2 N and 2 Br, Cu2 shares corners with 2 Cu (Cu–Br–Cu 93°). That count leaves out C.", "The relaxed crystal is itself among the listed phases, and the Materials Project or the COD lists a sample in its space group.", "No moments survive from a start with parallel spins.", "The band gap is indirect, from Γ to a point near k = (0, 0, 0.39). The least direct gap lies at Γ. Here k is in the reciprocal axes of the conventional cell."]}, "run_times": {"relaxation_and_ground_state": ["The learned potential PET-MAD, first guess at the structure, which DFT may not use (78 atoms): 19 s on 4 vCPUs (AMD EPYC).", "r²SCAN+rVV10 single point, 5 runs (78 atoms): from 26 s (16 k-points, spin-polarised) to 46 s (96 k-points) on 16 vCPUs (AMD EPYC), summing to 3.0 min.", "r²SCAN+rVV10 relaxation, 2 runs (78 atoms, 7 steps): 27 s (16 k-points) and 29 s (20 k-points) on 16 vCPUs (AMD EPYC).", "r²SCAN+rVV10 single point with band energies, 2 runs (78 atoms, 45 k-points): 34 s (bands at 9 k-points) and 74 s (bands at 37 k-points) on 16 vCPUs (AMD EPYC).", "Together these used 92 vCPU-minutes."]}}